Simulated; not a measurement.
{"reaction": "SiMe3(NC4H8) + HF → SiMe2F(NC4H8) + CH4", "what": "Exchange of Me in trimethyl(pyrrolidino)silane with HF, in the gas", "ligands": {"Me": "methyl", "NC4H8": "pyrrolidino"}, "about": "Each species is calculated as one uncharged molecule in vacuum, in its lowest form found, whatever its form in a real solid, liquid or vapour. Molecules are chosen to fill series, and some have never been made.", "series": ["Exchange of Me in SiMe3Z with HF, in the gas", "Exchange of Me in SiMe3(NC4H8) with a co-reactant, in the gas"], "method": {"program": "The DFT code, in Gaussian basis sets, with all electrons and scalar relativity (X2C).", "structures": "Shapes, conformers and spins were searched with the learned potential OrbMol-v2. The lowest few of each spin were then relaxed in PBE0-D3(BJ), which also gave the harmonic vibrations. That used x2c-TZVPPall on C and H, and the energies' basis on other atoms.", "energies": "Single points on those structures, each with a search for lower electronic states, in x2c-TZVPPall (quadruple zeta from K on) with added diffuse functions, and with no counterpoise correction. Open shells are unrestricted, and so is a singlet where that lowers it. Each species has the spin that is lowest in ωB97M-V, which is the main method. ωB97M(2) is a double hybrid.", "CCSD(T)": "On restricted Hartree–Fock orbitals, in x2c-TZVPPall, plus MP2's change on going to x2c-QZVPPall with added diffuse functions. Hf to Hg instead have cc-pwCVTZ-PP and cc-pwCVQZ-PP, with core potentials. The valence is correlated, with any shells just under it, and the rest is frozen. It isn't extrapolated to a complete basis.", "thermal_terms": "An ideal gas at 1 bar, of rigid rotors with PBE0-D3(BJ)'s unscaled harmonic vibrations. The entropy of modes under about 100 cm⁻¹ is damped by Grimme's formula. Only one conformer counts, so entropies and free energies of floppy molecules are rough. All the methods share these terms, and the spin–orbit shift.", "charges_and_bond_orders": "Intrinsic charges and spin populations come from the DFT code's own form of intrinsic atomic orbitals, and bond orders are Wiberg–Mayer indices in similar orbitals.", "spin_orbit_coupling": "Only degenerate radicals' first-order lowering is counted, from their PBE0 orbitals, or for a free atom from the DFT code's built-in PBE atom."}, "check_against_measurements": "On 30 measured exchange enthalpies (nearly all the mean, per ligand, of replacing all of a centre's halides, methyls or hydrides with HF or water), ωB97M-V is off by a mean of 5 kJ/mol (11%), and passes the marks that were set beforehand. Its changes between like molecules are 19% off, and 58 of the 58 clear ones have the right sign. The other methods' mean errors are PBE0-D3(BJ) 15% on 32, r²SCAN-D4 10% on 32, ωB97M(2) 9.7%, CCSD(T) 7.6%. Cases that the two ωB97M functionals were probably fitted to don't count for those.", "check_of_the_search": "Of 139 random reactions that were searched again, with 2.5 times the effort and other random starts, 0 of 263 species and 2 of 32 saddles came out over 4 kJ/mol lower. The largest fall in a barrier was 41 kJ/mol (13%). The reaction enthalpies moved by a mean of 0.1 kJ/mol (0.04%). That leaves out 1 whose repeat hadn't ended.", "products_less_reactants": {"enthalpy_at_298_K_kJ_per_mol": {"ωB97M-V": -162.4, "PBE0-D3(BJ)": -153.5, "r²SCAN-D4": -167.0, "ωB97M(2)": -162.1, "CCSD(T)": -162.0}, "agreement": "The 5 values agree on its sign. They span 14 kJ/mol, or 8% of ωB97M-V's.", "its_parts_kJ_per_mol": {"ωB97M-V electronic energy": -166.2, "spin–orbit shift": 0.0, "PBE0-D3(BJ) zero-point energy": 5.3, "heating to 298 K": -1.5}, "PBE0-D3(BJ)_entropy_at_298_K_J_per_mol_K": -4, "ωB97M-V_Gibbs_energy_at_1_bar_kJ_per_mol": {"298 K": -161, "500 K": -160, "700 K": -157}, "D3(BJ)_dispersion's_part_of_PBE0's_value_kJ_per_mol": 6.8}, "barrier": {"path": "One step, in the reactant's spin, in which one molecule of the co-reactant binds to the centre, and passes a hydrogen to the leaving ligand's donor atom. No other mechanism was searched, and one may be faster. Any complex of the two reactants isn't calculated here. Where a Lewis acid meets a base such as NH3 or H2O, the barrier from their complex can be higher by 100 kJ/mol or more.", "search": "It's the lowest found in 24 tries with the learned potential OrbMol-v2, refined in PBE0-D3(BJ). Only the potential's own saddle, which lies close by, was followed downhill to both sides.", "check_against_measurements": "This kind of step is unchecked, as the check had no such case. A check on 9 measured activation energies (of β-hydride elimination from alkyls of B, Al and Ga, and of the decay of SiH4, Si2H6 and GeH4) missed its marks, as only 5 gave a saddle in PBE0. With ωB97M-V added for such saddles, 9 of the same cases give one, and ωB97M-V is off by a mean of 10 kJ/mol (6.3%), and most on Si2H6, whose saddle lies under its products. Its changes between like molecules are 83% off, and too few are clear for a verdict.", "from_the_separate_reactants_to_the_saddle_without_tunnelling": {"enthalpy_at_298_K_kJ_per_mol": {"ωB97M-V": 121.6, "PBE0-D3(BJ)": 118.5, "r²SCAN-D4": 106.5, "ωB97M(2)": 129.6, "CCSD(T)": 136.0}, "agreement": "The 5 values agree on its sign. They span 30 kJ/mol, or 24% of ωB97M-V's.", "its_parts_kJ_per_mol": {"ωB97M-V electronic energy": 126.4, "spin–orbit shift": 0.0, "PBE0-D3(BJ) zero-point energy": 1.8, "heating to 298 K": -6.6}, "PBE0-D3(BJ)_entropy_at_298_K_J_per_mol_K": -161, "ωB97M-V_Gibbs_energy_at_1_bar_kJ_per_mol": {"298 K": 170, "500 K": 202, "700 K": 235}, "D3(BJ)_dispersion's_part_of_PBE0's_value_kJ_per_mol": -8.1}, "saddle_in_PBE0-D3(BJ)": {"imaginary_wavenumber_cm⁻¹": 815, "breaking": [{"bond": "F–H", "length_Å": 1.233, "order": 0.28}, {"bond": "Si–C", "length_Å": 2.192, "order": 0.38}], "forming": [{"bond": "C–H", "length_Å": 1.291, "order": 0.47}, {"bond": "Si–F", "length_Å": 2.102, "order": 0.2}], "moving_hydrogen's_intrinsic_charge_e": 0.33, "centre's_intrinsic_charge_e": 1.39, "atoms_Å": "Si 0.000 0.000 0.000; C 0.693 1.172 -1.265; H 0.318 0.938 -2.263; H 1.776 1.058 -1.298; H 0.438 2.206 -1.030; C 0.886 -0.438 1.574; H 0.667 0.280 2.366; H 0.604 -1.435 1.919; H 1.958 -0.459 1.383; C -1.200 -1.629 -0.843; H -1.711 -1.873 0.087; H -1.078 -2.573 -1.391; H -1.819 -0.986 -1.465; C -3.100 1.609 2.010; C -3.189 2.369 0.674; C -2.363 1.521 -0.299; N -1.440 0.800 0.552; C -2.229 0.389 1.694; H -2.622 2.226 2.771; H -4.078 1.316 2.394; H -2.754 3.364 0.769; H -4.216 2.493 0.328; H -1.837 2.118 -1.044; H -3.033 0.833 -0.843; H -2.878 -0.470 1.447; H -1.596 0.088 2.529; F 1.304 -1.395 -0.879; H 0.088 -1.600 -0.913"}}, "rates": {"method": "Transition-state theory for this one path, with no tunnelling or recrossing, for a free precursor molecule in 100 Pa of the co-reactant. It's capped where the step or its reverse would outrun the collisions of hard spheres 5 Å across. Where the two bind by over about 90 kJ/mol, most of the precursor can be held as their complex, and reacts more slowly than this. It's the forward rate alone, in the high-pressure limit, so a small molecule at a reactor's pressure can be far slower, and a surface far faster. The rates aren't checked against measurements, and an error of 10 kJ/mol changes one 8-fold at 300 °C. The methods share their entropies, whose error can be tenfold too, and isn't in the spread.", "200 °C": {"log10_of_the_rate_per_s": {"ωB97M-V": -11.9, "PBE0-D3(BJ)": -11.5, "r²SCAN-D4": -10.2, "ωB97M(2)": -12.7, "CCSD(T)": -13.5}, "spread_across_methods_in_powers_of_ten": 3.3, "in_ωB97M-V": {"set_by": "the saddle", "ΔH_kJ_per_mol": 120, "log10_of_the_prefactor_of_exp(−ΔH/RT)_per_s": 1.4}}, "300 °C": {"log10_of_the_rate_per_s": {"ωB97M-V": -9.4, "PBE0-D3(BJ)": -9.2, "r²SCAN-D4": -8.1, "ωB97M(2)": -10.2, "CCSD(T)": -10.8}, "spread_across_methods_in_powers_of_ten": 2.7, "in_ωB97M-V": {"set_by": "the saddle", "ΔH_kJ_per_mol": 120, "log10_of_the_prefactor_of_exp(−ΔH/RT)_per_s": 1.5}}, "400 °C": {"log10_of_the_rate_per_s": {"ωB97M-V": -7.7, "PBE0-D3(BJ)": -7.5, "r²SCAN-D4": -6.6, "ωB97M(2)": -8.4, "CCSD(T)": -8.9}, "spread_across_methods_in_powers_of_ten": 2.3, "in_ωB97M-V": {"set_by": "the saddle", "ΔH_kJ_per_mol": 120, "log10_of_the_prefactor_of_exp(−ΔH/RT)_per_s": 1.6}}}, "species": [{"species": "SiMe3(NC4H8)", "name": "trimethyl(pyrrolidino)silane", "formula": "C7H17NSi", "spin": "singlet", "starts_relaxed": {"by the learned potential": 24, "by DFT, until clearly higher": 2}, "in_PBE0-D3(BJ)": {"bonds_to_the_centre": [{"ligand": "Me", "count": 3, "distances_Å": {"Si–C": 1.87}, "bond_order": 0.88, "relaxed_force_constant_N_per_m": 287, "ligand's_intrinsic_charge_e": -0.3}, {"ligand": "NC4H8", "count": 1, "distances_Å": {"Si–N": 1.731}, "bond_order": 0.84, "relaxed_force_constant_N_per_m": 376, "ligand's_intrinsic_charge_e": -0.37}], "angles_degrees": {"C–Si–C": [109, 111], "C–Si–N": [108, 113]}, "centre's_charge_e": {"intrinsic": 1.29, "Bader": 2.93}, "dipole_moment_D": 0.27, "highest_filled_level_eV": -6.04, "orbital_gap_eV": 5.79, "zero_point_energy_kJ_per_mol": 604.6, "entropy_at_298_K_J_per_mol_K": 454, "strongest_harmonic_infrared_bands_[cm⁻¹,km/mol]": [[853, 161], [886, 111], [1111, 148], [1271, 113], [2939, 163]], "atoms_Å": "Si 0.000 0.000 0.000; C 0.933 1.010 -1.267; H 0.313 1.248 -2.134; H 1.801 0.453 -1.630; H 1.290 1.948 -0.837; C 1.117 -0.473 1.423; H 1.480 0.413 1.949; H 0.606 -1.112 2.146; H 1.984 -1.027 1.055; C -0.637 -1.566 -0.819; H -1.196 -2.181 -0.111; H 0.184 -2.173 -1.210; H -1.302 -1.331 -1.654; C -2.826 1.918 2.131; C -2.924 2.657 0.783; C -2.179 1.752 -0.205; N -1.277 0.985 0.630; C -2.042 0.640 1.811; H -2.281 2.520 2.859; H -3.804 1.693 2.559; H -2.436 3.630 0.844; H -3.956 2.827 0.473; H -1.632 2.314 -0.963; H -2.902 1.105 -0.730; H -2.747 -0.186 1.617; H -1.389 0.329 2.627"}}, {"species": "HF", "name": "hydrogen fluoride", "formula": "HF", "smiles": "F", "spin": "singlet"}, {"species": "SiMe2F(NC4H8)", "name": "fluorodimethyl(pyrrolidino)silane", "formula": "C6H14FNSi", "spin": "singlet", "starts_relaxed": {"by the learned potential": 24, "by DFT, until clearly higher": 2}, "in_PBE0-D3(BJ)": {"bonds_to_the_centre": [{"ligand": "Me", "count": 2, "distances_Å": {"Si–C": 1.857}, "bond_order": 0.87, "relaxed_force_constant_N_per_m": 301, "ligand's_intrinsic_charge_e": -0.3}, {"ligand": "F", "count": 1, "distances_Å": {"Si–F": 1.618}, "bond_order": 0.62, "relaxed_force_constant_N_per_m": 454, "ligand's_intrinsic_charge_e": -0.58}, {"ligand": "NC4H8", "count": 1, "distances_Å": {"Si–N": 1.704}, "bond_order": 0.89, "relaxed_force_constant_N_per_m": 440, "ligand's_intrinsic_charge_e": -0.34}], "angles_degrees": {"C–Si–C": [114], "C–Si–F": [106], "C–Si–N": [110], "F–Si–N": [112]}, "centre's_charge_e": {"intrinsic": 1.53, "Bader": 3.05}, "dipole_moment_D": 1.98, "highest_filled_level_eV": -6.52, "orbital_gap_eV": 6.24, "zero_point_energy_kJ_per_mol": 517.2, "entropy_at_298_K_J_per_mol_K": 437, "strongest_harmonic_infrared_bands_[cm⁻¹,km/mol]": [[811, 108], [892, 162], [1124, 180], [1281, 91], [2976, 143]], "atoms_Å": "Si 0.000 0.000 0.000; C -0.081 -0.894 1.625; H -0.224 -1.964 1.456; H 0.839 -0.760 2.199; H -0.918 -0.545 2.232; C 1.275 -0.673 -1.170; H 2.286 -0.525 -0.784; H 1.209 -0.197 -2.150; H 1.120 -1.744 -1.316; F -1.427 -0.268 -0.714; C 0.704 3.627 1.487; C 1.382 3.731 0.107; C 0.737 2.616 -0.724; N 0.275 1.661 0.265; C -0.271 2.451 1.352; H 1.442 3.420 2.262; H 0.185 4.545 1.768; H 1.243 4.708 -0.356; H 2.455 3.561 0.196; H -0.103 3.021 -1.307; H 1.432 2.154 -1.425; H -1.276 2.823 1.107; H -0.352 1.861 2.266"}}, {"species": "CH4", "name": "methane", "formula": "CH4", "smiles": "C", "spin": "singlet"}], "run_times": ["search over shapes, conformers and spins, with the learned potential OrbMol-v2, 4 runs (2 to 26 atoms): 10 to 55 s each on 4 vCPUs (AMD EPYC, Intel Xeon).", "PBE0-D3(BJ) relaxations and vibrations, in the DFT code, 2 runs (23 to 26 atoms): 102 to 123 s each on 8 vCPUs (AMD EPYC).", "single points in four functionals, with PBE0's charges and bond orders, in the DFT code, 2 runs (23 to 26 atoms): 80 to 89 s each on 8 vCPUs (AMD EPYC).", "PBE0-D3(BJ) relaxations and vibrations, in the DFT code, 2 runs (2 to 5 atoms): 4 to 7 s each on 4 vCPUs (AMD EPYC).", "single points in four functionals, with PBE0's charges and bond orders, in the DFT code, 2 runs (2 to 5 atoms): 9 to 14 s each on 4 vCPUs (AMD EPYC).", "CCSD(T) in a triple-zeta basis, and MP2 in a quadruple-zeta one, in the DFT code, 2 runs (23 to 26 atoms): 257 to 391 s each on 32 vCPUs (AMD EPYC).", "CCSD(T) in a triple-zeta basis, and MP2 in a quadruple-zeta one, in the DFT code, 2 runs (2 to 5 atoms): 3 to 5 s each on 4 vCPUs (AMD EPYC).", "search for the saddle point, with the learned potential OrbMol-v2 (28 atoms): 769 s on 4 vCPUs (AMD EPYC).", "PBE0-D3(BJ) saddle search and vibrations, in the DFT code (28 atoms): 80 s on 16 vCPUs (AMD EPYC).", "single points in four functionals, with PBE0's charges and bond orders, in the DFT code (28 atoms): 69 s on 16 vCPUs (AMD EPYC).", "CCSD(T) in a triple-zeta basis, and MP2 in a quadruple-zeta one, in the DFT code (28 atoms): 28 s on one H200."]}